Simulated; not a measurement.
{"formula": "K2LiSbS4", "space_group": "I-42m", "property": "refractive index and optical absorption", "method": {"name": "r²SCAN+rVV10 by independent particles, moved to HSE06's gap, without excitons, local fields, phonons or spin–orbit coupling", "program": "dft", "known_error": "In our tests on 54 crystals with direct gaps over 1.2 eV, it missed the refractive index measured below the gap by 3% on average, while Abbe numbers were about a quarter too high, and absorption near the edge was often only half the measured."}, "notes": ["Local fields, which are strong in a molecule or a molecular ion, would lower the index most along its bonds, and can halve the birefringence. If p, d or f levels of Sb form a band edge, spin–orbit coupling mixes them, which can brighten a weak or forbidden transition, though not one that parity forbids.", "The onsets share the error of HSE06's gap. In our tests on 150 semiconductors to which it gave 1 to 4 eV, HSE06 missed the measured gap by 0.3 eV on average, and was up to about 1 eV too narrow in ionic ones.", "Coordinates of k are in the reciprocal axes of the conventional cell.", "The remaining notes are on the crystal's structure and ground state.", "The gap in r²SCAN+rVV10 is typically 20 to 30% too narrow, by our tests."], "values": {"refractive_index_at_long_wavelengths": 2.12, "electronic_permittivity": 4.48, "refractive_index_at_589_nm": 2.21, "refractive_index_at_589_nm_by_polarisation": {"across c": 2.16, "along c": 2.31}, "birefringence_at_long_wavelengths": 0.117, "birefringence_at_589_nm": 0.141, "abbe_number": 15, "onset_of_direct_absorption_at_1_per_μm_eV": 3.64, "onset_above_band_gap_eV": 0.14, "onset_of_direct_absorption_at_10_per_μm_eV": 3.82, "direct_absorption_at_589_nm_per_μm": 0, "efficiency_of_an_ideal_solar_cell_0.5_μm_thick_by_direct_absorption_percent": 0.8}, "structure": {"cell": {"a": 7.709, "c": 6.563}, "sites": [["K", "4c", 0, 0.5, 0], ["Li", "2a", 0, 0, 0], ["Sb", "2b", 0, 0, 0.5], ["S", "8i", 0.1673, 0.1673, 0.2739]], "relaxed_in": "r²SCAN+rVV10", "starting_structure": "a calculated one from the Alexandria database"}, "ground_state": {"method": "r²SCAN+rVV10", "program": "dft", "energy_above_hull_meV_per_atom": 8, "magnetic_order": "none"}, "notes_on_the_results": {"notes": ["Every transition is moved up by 0.76 eV, which makes the least direct gap 3.53 eV, as in HSE06. The band gap in HSE06 is 3.50 eV, and without phonons nothing is absorbed between the two.", "The transition across r²SCAN+rVV10's least direct gap, at the zone-boundary point k = (1, 0, 0), is forbidden or nearly so: its Kane energy 2|p|²/m is under 0.01 eV. The first transition at that point whose mean Kane energy is 1 eV or more lies 1.82 eV higher.", "The polarisations' onsets lie close together: their spread, from where one reaches 1 per μm to where all do, is 0.03 eV.", "Up to 11 eV, the mean ε₂, smoothed by 0.1 eV, has peaks of 5.0 at 4.0 eV, 3.5 at 4.4 eV, 10 at 6.6 eV and 7.6 at 8.3 eV."]}, "run_times": {"this_property": ["HSE06 single point with band energies (8 atoms, 45 k-points, bands at 6 k-points): 14 s on 16 vCPUs (Intel Xeon).", "r²SCAN+rVV10 single point with independent-particle optics (8 atoms, 5×5×5 k-mesh, 67 bands, k·p interpolation between the k-points): 33 s on 4 vCPUs (Intel Xeon).", "r²SCAN+rVV10 single point with independent-particle optics (8 atoms, 5×5×5 k-mesh, 1 k-point for the optics, 17 empty bands): 20 s on 4 vCPUs (Intel Xeon).", "Together these used 7.3 vCPU-minutes."]}}